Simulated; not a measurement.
{"material": "amorphous La₁O₀.₉₁N₀.₃₉ on GaN", "family": "amorphous insulators on GaN and silicon carbide", "design": {"channel": "GaN", "host": "La", "guest": null, "share": 0.3, "nitrogen": 0.3}, "what": "one periodic stack of partly crystallised La₁O₀.₉₁N₀.₃₉ and GaN(0001), with two interfaces", "formula": "Ga120La43H18N139O45", "method": "Quenched from the melt with the learned potential PET-MAD, and partly relaxed in r²SCAN with the channel's inner planes held. The barriers use this stack's line-up, HSE06 edges for the channel, and dielectric-dependent PBE0 edges for the vibrating glass. The channel is two mirrored halves, whose backs are capped with hydrogen and face each other across a gap.", "check_against_measurements": {"summary": "Barriers for holes were compared with 18 photoemission values from three groups, mostly of simple oxides on GaN. A change of insulator within one group's values was 0.63 eV off, against 1.03 eV for predicting no change, but among the metal oxides alone it was hardly better than predicting no change. Barriers for electrons failed the same check (1.6 eV off, no better than no change), and oxynitrides, the interface's own dipole and the other properties are unchecked.", "properties": {"barrier for holes": {"bar": "missed, with an error in a change of 0.63 eV, where 0.5 was allowed and predicting no change gives 1.03", "least_change_taken_as_resolved": "0.65 eV"}}, "failed": {"barrier for electrons": "an error in a change of 1.63 eV, against a bar of 0.50 and 1.60 for predicting no change"}}, "known_limit": "Against 12 measured cases on GaN and SiC, ten of this method's conduction edges were within about 0.8 eV, as often high as low. MgO's was about 3 eV too low, and that of an oxide of Al and Ti 1.5 eV too high. So a change in the barrier for electrons between insulators was no better than predicting none.", "caveats": ["By our own rule, a cell is partly crystallised if its cations' strongest Bragg peak is over half a perfect crystal's. Glassy ones have 0.15 to 0.4 of it, and some lie between.", "The hybrid's gaps of these glasses can miss those of real films by about 2 eV either way. Silica's is 9.9 eV against a measured 8.9 (Afanas'ev and Stesmans, 2000), and MgO's barriers on GaN are 2.3 eV for holes and 0.1 for electrons, against a measured 1.2 and 2.8 (Supardan and colleagues, 2019)."], "against_photoemission": "This very pair wasn't compared. In the check's La₂O₃ on GaN, the barrier for holes is 0.97 eV below one group's measured value. Nitrogen moves the valence edge, and this design may miss by another amount.", "quench_ps": 13.8, "partly_crystallised": true, "strongest_bragg_peak_of_the_cations": 0.732, "barriers_ev": {"electrons": -0.048, "holes": -0.306}, "r2scan_gap_at_one_k_point_ev": 1.045, "largest_force_left_ev_angstrom": 0.198, "structure_from_learned_potential": {"lattice_angstrom": [[9.567, 5.524, 0.0], [-9.567, 5.524, 0.0], [0.0, 0.0, 49.733]], "sites_fractional": [["Ga", 0.0237, 0.5014, 0.562], ["Ga", 0.1506, 0.8203, 0.5641], ["Ga", 0.006, 0.0046, 0.5556], ["Ga", 0.1773, 0.3582, 0.564], ["Ga", 0.3223, 0.649, 0.5628], ["Ga", 0.338, 0.1685, 0.5681], ["Ga", 0.5246, 0.5033, 0.5658], ["Ga", 0.6725, 0.8284, 0.5655], ["Ga", 0.4946, 0.9871, 0.5657], ["Ga", 0.6792, 0.3225, 0.5667], ["Ga", 0.8631, 0.6714, 0.5653], ["Ga", 0.8526, 0.1676, 0.5645], ["N", 0.1734, 0.6725, 0.5484], ["N", 0.3282, 0.9943, 0.5539], ["N", 0.1728, 0.1783, 0.5535], ["N", 0.3554, 0.5009, 0.5501], ["N", 0.4985, 0.8215, 0.5531], ["N", 0.5111, 0.3278, 0.5533], ["N", 0.689, 0.6708, 0.5521], ["N", 0.8341, 0.9961, 0.5506], ["N", 0.6717, 0.153, 0.5531], ["N", 0.8448, 0.4945, 0.5532], ["N", 0.0052, 0.8403, 0.5476], ["N", 0.0043, 0.3308, 0.5487], ["Ga", 0.1676, 0.6679, 0.5103], ["Ga", 0.3323, 0.9992, 0.5132], ["Ga", 0.1707, 0.1712, 0.5118], ["Ga", 0.337, 0.5005, 0.5115], ["Ga", 0.4996, 0.8317, 0.5127], ["Ga", 0.5017, 0.333, 0.5133], ["Ga", 0.6695, 0.6672, 0.5127], ["Ga", 0.8309, 0.9993, 0.511], ["Ga", 0.667, 0.1649, 0.5129], ["Ga", 0.8337, 0.4987, 0.5127], ["Ga", 0.9999, 0.8319, 0.5095], ["Ga", 0.9998, 0.3325, 0.5105], ["N", 0.0, 0.5, 0.4991], ["N", 0.1667, 0.8333, 0.4991], ["N", 0.0, 0.0, 0.4991], ["N", 0.1667, 0.3333, 0.4991], ["N", 0.3333, 0.6667, 0.4991], ["N", 0.3333, 0.1667, 0.4991], ["N", 0.5, 0.5, 0.4991], ["N", 0.6667, 0.8333, 0.4991], ["N", 0.5, 0.0, 0.4991], ["N", 0.6667, 0.3333, 0.4991], ["N", 0.8333, 0.6667, 0.4991], ["N", 0.8333, 0.1667, 0.4991], ["Ga", 0.0, 0.5, 0.4597], ["Ga", 0.1667, 0.8333, 0.4597], ["Ga", 0.0, 0.0, 0.4597], ["Ga", 0.1667, 0.3333, 0.4597], ["Ga", 0.3333, 0.6667, 0.4597], ["Ga", 0.3333, 0.1667, 0.4597], ["Ga", 0.5, 0.5, 0.4597], ["Ga", 0.6667, 0.8333, 0.4597], ["Ga", 0.5, 0.0, 0.4597], ["Ga", 0.6667, 0.3333, 0.4597], ["Ga", 0.8333, 0.6667, 0.4597], ["Ga", 0.8333, 0.1667, 0.4597], ["N", 0.1667, 0.6667, 0.4468], ["N", 0.3333, 1.0, 0.4468], ["N", 0.1667, 0.1667, 0.4468], ["N", 0.3333, 0.5, 0.4468], ["N", 0.5, 0.8333, 0.4468], ["N", 0.5, 0.3333, 0.4468], ["N", 0.6667, 0.6667, 0.4468], ["N", 0.8333, 1.0, 0.4468], ["N", 0.6667, 0.1667, 0.4468], ["N", 0.8333, 0.5, 0.4468], ["N", 0.0, 0.8333, 0.4468], ["N", 1.0, 0.3333, 0.4468], ["Ga", 0.1667, 0.6667, 0.4075], ["Ga", 0.3333, 1.0, 0.4075], ["Ga", 0.1667, 0.1667, 0.4075], ["Ga", 0.3333, 0.5, 0.4075], ["Ga", 0.5, 0.8333, 0.4075], ["Ga", 0.5, 0.3333, 0.4075], ["Ga", 0.6667, 0.6667, 0.4075], ["Ga", 0.8333, 1.0, 0.4075], ["Ga", 0.6667, 0.1667, 0.4075], ["Ga", 0.8333, 0.5, 0.4075], ["Ga", 0.0, 0.8333, 0.4075], ["Ga", 1.0, 0.3333, 0.4075], ["N", 0.0, 0.5, 0.3946], ["N", 0.1667, 0.8333, 0.3946], ["N", 0.0, 0.0, 0.3946], ["N", 0.1667, 0.3333, 0.3946], ["N", 0.3333, 0.6667, 0.3946], ["N", 0.3333, 0.1667, 0.3946], ["N", 0.5, 0.5, 0.3946], ["N", 0.6667, 0.8333, 0.3946], ["N", 0.5, 0.0, 0.3946], ["N", 0.6667, 0.3333, 0.3946], ["N", 0.8333, 0.6667, 0.3946], ["N", 0.8333, 0.1667, 0.3946], ["Ga", 0.0, 0.5, 0.3553], ["Ga", 0.1667, 0.8333, 0.3553], ["Ga", 0.0, 0.0, 0.3553], ["Ga", 0.1667, 0.3333, 0.3553], ["Ga", 0.3333, 0.6667, 0.3553], ["Ga", 0.3333, 0.1667, 0.3553], ["Ga", 0.5, 0.5, 0.3553], ["Ga", 0.6667, 0.8333, 0.3553], ["Ga", 0.5, 0.0, 0.3553], ["Ga", 0.6667, 0.3333, 0.3553], ["Ga", 0.8333, 0.6667, 0.3553], ["Ga", 0.8333, 0.1667, 0.3553], ["N", 0.1667, 0.6667, 0.3424], ["N", 0.3333, 1.0, 0.3424], ["N", 0.1667, 0.1667, 0.3424], ["N", 0.3333, 0.5, 0.3424], ["N", 0.5, 0.8333, 0.3424], ["N", 0.5, 0.3333, 0.3424], ["N", 0.6667, 0.6667, 0.3424], ["N", 0.8333, 1.0, 0.3424], ["N", 0.6667, 0.1667, 0.3424], ["N", 0.8333, 0.5, 0.3424], ["N", 0.0, 0.8333, 0.3424], ["N", 1.0, 0.3333, 0.3424], ["H", 0.3333, 1.0, 0.3219], ["H", 0.1667, 0.1667, 0.3219], ["H", 0.3333, 0.5, 0.3219], ["H", 0.5, 0.8333, 0.3219], ["H", 0.6667, 0.6667, 0.3219], ["H", 0.6667, 0.1667, 0.3219], ["H", 0.8333, 0.5, 0.3219], ["H", 0.0, 0.8333, 0.3219], ["H", 1.0, 0.3333, 0.3219], ["Ga", 0.9949, 0.5035, 0.9976], ["Ga", 0.173, 0.8404, 0.9969], ["Ga", 0.0011, 0.0005, 0.0094], ["Ga", 0.1372, 0.3153, 0.0022], ["Ga", 0.3317, 0.662, 0.9986], ["Ga", 0.3207, 0.1696, 0.9965], ["Ga", 0.4968, 0.4982, 0.9998], ["Ga", 0.6831, 0.8249, 0.9989], ["Ga", 0.51, 0.0033, 0.9983], ["Ga", 0.666, 0.3351, 0.0064], ["Ga", 0.827, 0.6857, 0.999], ["Ga", 0.8599, 0.1746, 0.9996], ["N", 0.1668, 0.6702, 0.0105], ["N", 0.3404, 0.0071, 0.0102], ["N", 0.1657, 0.1675, 0.0159], ["N", 0.3214, 0.4877, 0.0108], ["N", 0.5077, 0.8315, 0.0096], ["N", 0.4944, 0.3289, 0.0118], ["N", 0.6559, 0.6572, 0.0157], ["N", 0.8314, 0.9993, 0.0143], ["N", 0.6791, 0.1711, 0.0106], ["N", 0.83, 0.5116, 0.0105], ["N", 0.005, 0.8333, 0.013], ["N", 0.9945, 0.3469, 0.0162], ["Ga", 0.1667, 0.6669, 0.0511], ["Ga", 0.3339, 0.0011, 0.0508], ["Ga", 0.1693, 0.1688, 0.0544], ["Ga", 0.3319, 0.4988, 0.0516], ["Ga", 0.5011, 0.8325, 0.0511], ["Ga", 0.4972, 0.3328, 0.0525], ["Ga", 0.6653, 0.6654, 0.0536], ["Ga", 0.8305, 0.9996, 0.0538], ["Ga", 0.6683, 0.1654, 0.0524], ["Ga", 0.8355, 0.5033, 0.0522], ["Ga", 0.0012, 0.8308, 0.0532], ["Ga", 0.9995, 0.3354, 0.0539], ["N", 0.0, 0.5, 0.0651], ["N", 0.1667, 0.8333, 0.0651], ["N", 0.0, 0.0, 0.0651], ["N", 0.1667, 0.3333, 0.0651], ["N", 0.3333, 0.6667, 0.0651], ["N", 0.3333, 0.1667, 0.0651], ["N", 0.5, 0.5, 0.0651], ["N", 0.6667, 0.8333, 0.0651], ["N", 0.5, 0.0, 0.0651], ["N", 0.6667, 0.3333, 0.0651], ["N", 0.8333, 0.6667, 0.0651], ["N", 0.8333, 0.1667, 0.0651], ["Ga", 0.0, 0.5, 0.1044], ["Ga", 0.1667, 0.8333, 0.1044], ["Ga", 0.0, 0.0, 0.1044], ["Ga", 0.1667, 0.3333, 0.1044], ["Ga", 0.3333, 0.6667, 0.1044], ["Ga", 0.3333, 0.1667, 0.1044], ["Ga", 0.5, 0.5, 0.1044], ["Ga", 0.6667, 0.8333, 0.1044], ["Ga", 0.5, 0.0, 0.1044], ["Ga", 0.6667, 0.3333, 0.1044], ["Ga", 0.8333, 0.6667, 0.1044], ["Ga", 0.8333, 0.1667, 0.1044], ["N", 0.1667, 0.6667, 0.1173], ["N", 0.3333, 1.0, 0.1173], ["N", 0.1667, 0.1667, 0.1173], ["N", 0.3333, 0.5, 0.1173], ["N", 0.5, 0.8333, 0.1173], ["N", 0.5, 0.3333, 0.1173], ["N", 0.6667, 0.6667, 0.1173], ["N", 0.8333, 1.0, 0.1173], ["N", 0.6667, 0.1667, 0.1173], ["N", 0.8333, 0.5, 0.1173], ["N", 0.0, 0.8333, 0.1173], ["N", 1.0, 0.3333, 0.1173], ["Ga", 0.1667, 0.6667, 0.1567], ["Ga", 0.3333, 1.0, 0.1567], ["Ga", 0.1667, 0.1667, 0.1567], ["Ga", 0.3333, 0.5, 0.1567], ["Ga", 0.5, 0.8333, 0.1567], ["Ga", 0.5, 0.3333, 0.1567], ["Ga", 0.6667, 0.6667, 0.1567], ["Ga", 0.8333, 1.0, 0.1567], ["Ga", 0.6667, 0.1667, 0.1567], ["Ga", 0.8333, 0.5, 0.1567], ["Ga", 0.0, 0.8333, 0.1567], ["Ga", 1.0, 0.3333, 0.1567], ["N", 0.0, 0.5, 0.1695], ["N", 0.1667, 0.8333, 0.1695], ["N", 0.0, 0.0, 0.1695], ["N", 0.1667, 0.3333, 0.1695], ["N", 0.3333, 0.6667, 0.1695], ["N", 0.3333, 0.1667, 0.1695], ["N", 0.5, 0.5, 0.1695], ["N", 0.6667, 0.8333, 0.1695], ["N", 0.5, 0.0, 0.1695], ["N", 0.6667, 0.3333, 0.1695], ["N", 0.8333, 0.6667, 0.1695], ["N", 0.8333, 0.1667, 0.1695], ["Ga", 0.0, 0.5, 0.2089], ["Ga", 0.1667, 0.8333, 0.2089], ["Ga", 0.0, 0.0, 0.2089], ["Ga", 0.1667, 0.3333, 0.2089], ["Ga", 0.3333, 0.6667, 0.2089], ["Ga", 0.3333, 0.1667, 0.2089], ["Ga", 0.5, 0.5, 0.2089], ["Ga", 0.6667, 0.8333, 0.2089], ["Ga", 0.5, 0.0, 0.2089], ["Ga", 0.6667, 0.3333, 0.2089], ["Ga", 0.8333, 0.6667, 0.2089], ["Ga", 0.8333, 0.1667, 0.2089], ["N", 0.1667, 0.6667, 0.2218], ["N", 0.3333, 1.0, 0.2218], ["N", 0.1667, 0.1667, 0.2218], ["N", 0.3333, 0.5, 0.2218], ["N", 0.5, 0.8333, 0.2218], ["N", 0.5, 0.3333, 0.2218], ["N", 0.6667, 0.6667, 0.2218], ["N", 0.8333, 1.0, 0.2218], ["N", 0.6667, 0.1667, 0.2218], ["N", 0.8333, 0.5, 0.2218], ["N", 0.0, 0.8333, 0.2218], ["N", 1.0, 0.3333, 0.2218], ["H", 0.3333, 1.0, 0.2423], ["H", 0.1667, 0.1667, 0.2423], ["H", 0.3333, 0.5, 0.2423], ["H", 0.5, 0.8333, 0.2423], ["H", 0.6667, 0.6667, 0.2423], ["H", 0.6667, 0.1667, 0.2423], ["H", 0.8333, 0.5, 0.2423], ["H", 0.0, 0.8333, 0.2423], ["H", 1.0, 0.3333, 0.2423], ["N", 0.7112, 0.0503, 0.6694], ["La", 0.1481, 0.201, 0.6244], ["La", 0.4338, 0.146, 0.7996], ["La", 0.0246, 0.4708, 0.7528], ["O", 0.9921, 0.1936, 0.8525], ["La", 0.7964, 0.0237, 0.8849], ["N", 0.9117, 0.5124, 0.8429], ["La", 0.9383, 0.2191, 0.6945], ["O", 0.8382, 0.2488, 0.8965], ["N", 0.0025, 0.6994, 0.783], ["La", 0.4559, 0.5882, 0.7554], ["O", 0.4411, 0.607, 0.7047], ["N", 0.5125, 0.5975, 0.8036], ["O", 0.4731, 0.9589, 0.6033], ["La", 0.3776, 0.9433, 0.8643], ["O", 0.9636, 0.487, 0.9603], ["O", 0.6834, 0.8473, 0.603], ["N", 0.5672, 0.5346, 0.6032], ["La", 0.2659, 0.9325, 0.6231], ["La", 0.3307, 0.874, 0.7497], ["O", 0.1529, 0.1802, 0.691], ["N", 0.0083, 0.2223, 0.9694], ["N", 0.1794, 0.1584, 0.7954], ["O", 0.8739, 0.8546, 0.8211], ["La", 0.3844, 0.3822, 0.6908], ["O", 0.1284, 0.3967, 0.7221], ["La", 0.3889, 0.0863, 0.9388], ["La", 0.2342, 0.6244, 0.6905], ["O", 0.8967, 0.0542, 0.7331], ["O", 0.6373, 0.5695, 0.8979], ["O", 0.5867, 0.354, 0.6897], ["N", 0.2727, 0.182, 0.9598], ["La", 0.2629, 0.3898, 0.9486], ["O", 0.9974, 0.6072, 0.9009], ["O", 0.3423, 0.4017, 0.645], ["O", 0.5231, 0.8313, 0.7635], ["La", 0.9319, 0.7481, 0.7407], ["La", 0.5504, 0.1013, 0.6909], ["O", 0.3701, 0.1151, 0.8924], ["N", 0.3349, 0.8919, 0.8076], ["La", 0.4486, 0.6277, 0.6226], ["La", 0.7722, 0.2955, 0.8204], ["O", 0.2294, 0.5519, 0.783], ["La", 0.3013, 0.4133, 0.8185], ["La", 0.1327, 0.641, 0.8151], ["O", 0.502, 0.5018, 0.9617], ["N", 0.3183, 0.1671, 0.606], ["La", 0.6412, 0.8292, 0.6929], ["La", 0.9753, 0.9931, 0.945], ["La", 0.8255, 0.7579, 0.6282], ["La", 0.7152, 0.0774, 0.7568], ["La", 0.7008, 0.5467, 0.9396], ["La", 0.7397, 0.6172, 0.8024], ["La", 0.1269, 0.9628, 0.685], ["La", 0.1519, 0.1737, 0.7453], ["La", 0.8344, 0.5119, 0.6854], ["O", 0.1783, 0.8572, 0.9593], ["La", 0.1703, 0.12, 0.8721], ["N", 0.1479, 0.9025, 0.8549], ["La", 0.6194, 0.3584, 0.7437], ["N", 0.5064, 0.1112, 0.7566], ["O", 0.3963, 0.3533, 0.7392], ["O", 0.0519, 0.971, 0.6402], ["La", 0.0268, 0.4343, 0.876], ["O", 0.144, 0.6872, 0.7237], ["O", 0.766, 0.2354, 0.7201], ["O", 0.6953, 0.2912, 0.6036], ["N", 0.1811, 0.5048, 0.5909], ["O", 0.1577, 0.9712, 0.7346], ["O", 0.454, 0.8744, 0.7067], ["La", 0.1067, 0.9141, 0.8075], ["O", 0.905, 0.2746, 0.7837], ["O", 0.2646, 0.5758, 0.847], ["O", 0.2125, 0.4645, 0.9085], ["N", 0.9712, 0.9639, 0.8984], ["O", 0.6242, 0.7202, 0.6547], ["O", 0.8113, 0.5494, 0.6404], ["O", 0.5501, 0.1731, 0.8433], ["O", 0.3501, 0.0466, 0.6641], ["O", 0.546, 0.0233, 0.9608], ["O", 0.6884, 0.6214, 0.7565], ["La", 0.9372, 0.7339, 0.8735], ["O", 0.9189, 0.171, 0.6003], ["La", 0.8038, 0.2493, 0.941], ["La", 0.5091, 0.8138, 0.81], ["N", 0.7846, 0.7816, 0.9681], ["O", 0.9046, 0.7534, 0.6913], ["O", 0.6503, 0.3668, 0.7933], ["N", 0.5339, 0.8596, 0.8908], ["La", 0.5496, 0.3509, 0.6267], ["La", 0.0164, 0.5354, 0.6248], ["La", 0.416, 0.5842, 0.8817], ["O", 0.8513, 0.5137, 0.7325], ["O", 0.7009, 0.034, 0.8082], ["O", 0.9967, 0.4402, 0.6706], ["N", 0.377, 0.3629, 0.8611], ["La", 0.5532, 0.8358, 0.94], ["O", 0.6217, 0.3099, 0.9297], ["La", 0.1658, 0.671, 0.9341], ["O", 0.7836, 0.0229, 0.9315], ["La", 0.5577, 0.3334, 0.8782], ["La", 0.7011, 0.0638, 0.6216], ["La", 0.9361, 0.0954, 0.811], ["N", 0.0186, 0.7325, 0.596], ["N", 0.3915, 0.7993, 0.9038], ["O", 0.2103, 0.7076, 0.6469], ["O", 0.3316, 0.645, 0.9611]]}, "structure_after_r2scan": {"lattice_angstrom": [[9.567, 5.524, 0.0], [-9.567, 5.524, 0.0], [0.0, 0.0, 49.733]], "sites_fractional": [["Ga", 0.0218, 0.5034, 0.5624], ["Ga", 0.1478, 0.8198, 0.5635], ["Ga", 0.0026, 0.0051, 0.5565], ["Ga", 0.1722, 0.3578, 0.5642], ["Ga", 0.3188, 0.6497, 0.5622], ["Ga", 0.3293, 0.1666, 0.5691], ["Ga", 0.5171, 0.5051, 0.5666], ["Ga", 0.67, 0.8303, 0.5656], ["Ga", 0.4863, 0.9853, 0.5661], ["Ga", 0.6718, 0.3219, 0.567], ["Ga", 0.8612, 0.6712, 0.5661], ["Ga", 0.8474, 0.1691, 0.5652], ["N", 0.1706, 0.673, 0.5479], ["N", 0.324, 0.995, 0.5535], ["N", 0.1686, 0.1784, 0.5531], ["N", 0.3498, 0.5009, 0.5499], ["N", 0.4956, 0.8225, 0.5529], ["N", 0.5049, 0.3284, 0.5539], ["N", 0.6854, 0.6706, 0.5527], ["N", 0.8324, 0.9988, 0.5508], ["N", 0.6659, 0.1522, 0.5535], ["N", 0.8405, 0.4931, 0.5533], ["N", 0.0013, 0.8409, 0.5478], ["N", 0.9995, 0.3305, 0.5488], ["Ga", 0.1673, 0.6678, 0.5101], ["Ga", 0.3318, 0.9996, 0.5134], ["Ga", 0.1704, 0.1715, 0.5121], ["Ga", 0.3364, 0.5001, 0.5115], ["Ga", 0.4992, 0.8319, 0.5129], ["Ga", 0.5009, 0.333, 0.5138], ["Ga", 0.6694, 0.667, 0.5132], ["Ga", 0.8307, 0.9998, 0.5114], ["Ga", 0.6664, 0.1647, 0.5134], ["Ga", 0.8334, 0.4984, 0.5131], ["Ga", 0.9995, 0.8321, 0.5098], ["Ga", 0.9994, 0.3324, 0.5108], ["N", 0.0, 0.5, 0.4991], ["N", 0.1667, 0.8333, 0.4991], ["N", 0.0, 0.0, 0.4991], ["N", 0.1667, 0.3333, 0.4991], ["N", 0.3333, 0.6667, 0.4991], ["N", 0.3333, 0.1667, 0.4991], ["N", 0.5, 0.5, 0.4991], ["N", 0.6667, 0.8333, 0.4991], ["N", 0.5, 0.0, 0.4991], ["N", 0.6667, 0.3333, 0.4991], ["N", 0.8333, 0.6667, 0.4991], ["N", 0.8333, 0.1667, 0.4991], ["Ga", 0.0, 0.5, 0.4597], ["Ga", 0.1667, 0.8333, 0.4597], ["Ga", 0.0, 0.0, 0.4597], ["Ga", 0.1667, 0.3333, 0.4597], ["Ga", 0.3333, 0.6667, 0.4597], ["Ga", 0.3333, 0.1667, 0.4597], ["Ga", 0.5, 0.5, 0.4597], ["Ga", 0.6667, 0.8333, 0.4597], ["Ga", 0.5, 0.0, 0.4597], ["Ga", 0.6667, 0.3333, 0.4597], ["Ga", 0.8333, 0.6667, 0.4597], ["Ga", 0.8333, 0.1667, 0.4597], ["N", 0.1667, 0.6667, 0.4468], ["N", 0.3333, 1.0, 0.4468], ["N", 0.1667, 0.1667, 0.4468], ["N", 0.3333, 0.5, 0.4468], ["N", 0.5, 0.8333, 0.4468], ["N", 0.5, 0.3333, 0.4468], ["N", 0.6667, 0.6667, 0.4468], ["N", 0.8333, 1.0, 0.4468], ["N", 0.6667, 0.1667, 0.4468], ["N", 0.8333, 0.5, 0.4468], ["N", 0.0, 0.8333, 0.4468], ["N", 1.0, 0.3333, 0.4468], ["Ga", 0.1667, 0.6667, 0.4075], ["Ga", 0.3333, 1.0, 0.4075], ["Ga", 0.1667, 0.1667, 0.4075], ["Ga", 0.3333, 0.5, 0.4075], ["Ga", 0.5, 0.8333, 0.4075], ["Ga", 0.5, 0.3333, 0.4075], ["Ga", 0.6667, 0.6667, 0.4075], ["Ga", 0.8333, 1.0, 0.4075], ["Ga", 0.6667, 0.1667, 0.4075], ["Ga", 0.8333, 0.5, 0.4075], ["Ga", 0.0, 0.8333, 0.4075], ["Ga", 1.0, 0.3333, 0.4075], ["N", 0.0, 0.5, 0.3946], ["N", 0.1667, 0.8333, 0.3946], ["N", 0.0, 0.0, 0.3946], ["N", 0.1667, 0.3333, 0.3946], ["N", 0.3333, 0.6667, 0.3946], ["N", 0.3333, 0.1667, 0.3946], ["N", 0.5, 0.5, 0.3946], ["N", 0.6667, 0.8333, 0.3946], ["N", 0.5, 0.0, 0.3946], ["N", 0.6667, 0.3333, 0.3946], ["N", 0.8333, 0.6667, 0.3946], ["N", 0.8333, 0.1667, 0.3946], ["Ga", 0.0, 0.5, 0.3553], ["Ga", 0.1667, 0.8333, 0.3553], ["Ga", 0.0, 0.0, 0.3553], ["Ga", 0.1667, 0.3333, 0.3553], ["Ga", 0.3333, 0.6667, 0.3553], ["Ga", 0.3333, 0.1667, 0.3553], ["Ga", 0.5, 0.5, 0.3553], ["Ga", 0.6667, 0.8333, 0.3553], ["Ga", 0.5, 0.0, 0.3553], ["Ga", 0.6667, 0.3333, 0.3553], ["Ga", 0.8333, 0.6667, 0.3553], ["Ga", 0.8333, 0.1667, 0.3553], ["N", 0.1667, 0.6667, 0.3424], ["N", 0.3333, 1.0, 0.3424], ["N", 0.1667, 0.1667, 0.3424], ["N", 0.3333, 0.5, 0.3424], ["N", 0.5, 0.8333, 0.3424], ["N", 0.5, 0.3333, 0.3424], ["N", 0.6667, 0.6667, 0.3424], ["N", 0.8333, 1.0, 0.3424], ["N", 0.6667, 0.1667, 0.3424], ["N", 0.8333, 0.5, 0.3424], ["N", 0.0, 0.8333, 0.3424], ["N", 1.0, 0.3333, 0.3424], ["H", 0.3333, 1.0, 0.3219], ["H", 0.1667, 0.1667, 0.3219], ["H", 0.3333, 0.5, 0.3219], ["H", 0.5, 0.8333, 0.3219], ["H", 0.6667, 0.6667, 0.3219], ["H", 0.6667, 0.1667, 0.3219], ["H", 0.8333, 0.5, 0.3219], ["H", 0.0, 0.8333, 0.3219], ["H", 1.0, 0.3333, 0.3219], ["Ga", 0.9908, 0.5041, 0.9984], ["Ga", 0.1708, 0.8418, 0.9972], ["Ga", 0.9993, 0.004, 0.0079], ["Ga", 0.1331, 0.3143, 0.0028], ["Ga", 0.3266, 0.6613, 0.9987], ["Ga", 0.3222, 0.1753, 0.997], ["Ga", 0.4918, 0.4962, 0.0], ["Ga", 0.6802, 0.8236, 0.9993], ["Ga", 0.5086, 0.0073, 0.9988], ["Ga", 0.6618, 0.3405, 0.9938], ["Ga", 0.8245, 0.6822, 0.9992], ["Ga", 0.852, 0.1733, 0.0009], ["N", 0.1646, 0.6714, 0.011], ["N", 0.3379, 0.0079, 0.0105], ["N", 0.1637, 0.1684, 0.016], ["N", 0.3172, 0.4887, 0.0111], ["N", 0.5043, 0.8307, 0.0092], ["N", 0.4932, 0.3312, 0.0121], ["N", 0.653, 0.6563, 0.0157], ["N", 0.8287, 0.9975, 0.0146], ["N", 0.677, 0.1719, 0.0108], ["N", 0.83, 0.5135, 0.0111], ["N", 0.003, 0.8368, 0.0126], ["N", 0.9921, 0.3471, 0.0165], ["Ga", 0.1655, 0.6666, 0.051], ["Ga", 0.3341, 0.0018, 0.0507], ["Ga", 0.1693, 0.1684, 0.0542], ["Ga", 0.3319, 0.4986, 0.0514], ["Ga", 0.5011, 0.8332, 0.0507], ["Ga", 0.5002, 0.333, 0.0511], ["Ga", 0.6651, 0.6648, 0.0534], ["Ga", 0.8305, 0.9997, 0.0537], ["Ga", 0.6687, 0.1692, 0.0508], ["Ga", 0.8319, 0.5008, 0.0507], ["Ga", 0.0006, 0.831, 0.0525], ["Ga", 0.999, 0.3357, 0.054], ["N", 0.0, 0.5, 0.0651], ["N", 0.1667, 0.8333, 0.0651], ["N", 0.0, 0.0, 0.0651], ["N", 0.1667, 0.3333, 0.0651], ["N", 0.3333, 0.6667, 0.0651], ["N", 0.3333, 0.1667, 0.0651], ["N", 0.5, 0.5, 0.0651], ["N", 0.6667, 0.8333, 0.0651], ["N", 0.5, 0.0, 0.0651], ["N", 0.6667, 0.3333, 0.0651], ["N", 0.8333, 0.6667, 0.0651], ["N", 0.8333, 0.1667, 0.0651], ["Ga", 0.0, 0.5, 0.1044], ["Ga", 0.1667, 0.8333, 0.1044], ["Ga", 0.0, 0.0, 0.1044], ["Ga", 0.1667, 0.3333, 0.1044], ["Ga", 0.3333, 0.6667, 0.1044], ["Ga", 0.3333, 0.1667, 0.1044], ["Ga", 0.5, 0.5, 0.1044], ["Ga", 0.6667, 0.8333, 0.1044], ["Ga", 0.5, 0.0, 0.1044], ["Ga", 0.6667, 0.3333, 0.1044], ["Ga", 0.8333, 0.6667, 0.1044], ["Ga", 0.8333, 0.1667, 0.1044], ["N", 0.1667, 0.6667, 0.1173], ["N", 0.3333, 1.0, 0.1173], ["N", 0.1667, 0.1667, 0.1173], ["N", 0.3333, 0.5, 0.1173], ["N", 0.5, 0.8333, 0.1173], ["N", 0.5, 0.3333, 0.1173], ["N", 0.6667, 0.6667, 0.1173], ["N", 0.8333, 1.0, 0.1173], ["N", 0.6667, 0.1667, 0.1173], ["N", 0.8333, 0.5, 0.1173], ["N", 0.0, 0.8333, 0.1173], ["N", 1.0, 0.3333, 0.1173], ["Ga", 0.1667, 0.6667, 0.1567], ["Ga", 0.3333, 1.0, 0.1567], ["Ga", 0.1667, 0.1667, 0.1567], ["Ga", 0.3333, 0.5, 0.1567], ["Ga", 0.5, 0.8333, 0.1567], ["Ga", 0.5, 0.3333, 0.1567], ["Ga", 0.6667, 0.6667, 0.1567], ["Ga", 0.8333, 1.0, 0.1567], ["Ga", 0.6667, 0.1667, 0.1567], ["Ga", 0.8333, 0.5, 0.1567], ["Ga", 0.0, 0.8333, 0.1567], ["Ga", 1.0, 0.3333, 0.1567], ["N", 0.0, 0.5, 0.1695], ["N", 0.1667, 0.8333, 0.1695], ["N", 0.0, 0.0, 0.1695], ["N", 0.1667, 0.3333, 0.1695], ["N", 0.3333, 0.6667, 0.1695], ["N", 0.3333, 0.1667, 0.1695], ["N", 0.5, 0.5, 0.1695], ["N", 0.6667, 0.8333, 0.1695], ["N", 0.5, 0.0, 0.1695], ["N", 0.6667, 0.3333, 0.1695], ["N", 0.8333, 0.6667, 0.1695], ["N", 0.8333, 0.1667, 0.1695], ["Ga", 0.0, 0.5, 0.2089], ["Ga", 0.1667, 0.8333, 0.2089], ["Ga", 0.0, 0.0, 0.2089], ["Ga", 0.1667, 0.3333, 0.2089], ["Ga", 0.3333, 0.6667, 0.2089], ["Ga", 0.3333, 0.1667, 0.2089], ["Ga", 0.5, 0.5, 0.2089], ["Ga", 0.6667, 0.8333, 0.2089], ["Ga", 0.5, 0.0, 0.2089], ["Ga", 0.6667, 0.3333, 0.2089], ["Ga", 0.8333, 0.6667, 0.2089], ["Ga", 0.8333, 0.1667, 0.2089], ["N", 0.1667, 0.6667, 0.2218], ["N", 0.3333, 1.0, 0.2218], ["N", 0.1667, 0.1667, 0.2218], ["N", 0.3333, 0.5, 0.2218], ["N", 0.5, 0.8333, 0.2218], ["N", 0.5, 0.3333, 0.2218], ["N", 0.6667, 0.6667, 0.2218], ["N", 0.8333, 1.0, 0.2218], ["N", 0.6667, 0.1667, 0.2218], ["N", 0.8333, 0.5, 0.2218], ["N", 0.0, 0.8333, 0.2218], ["N", 1.0, 0.3333, 0.2218], ["H", 0.3333, 1.0, 0.2423], ["H", 0.1667, 0.1667, 0.2423], ["H", 0.3333, 0.5, 0.2423], ["H", 0.5, 0.8333, 0.2423], ["H", 0.6667, 0.6667, 0.2423], ["H", 0.6667, 0.1667, 0.2423], ["H", 0.8333, 0.5, 0.2423], ["H", 0.0, 0.8333, 0.2423], ["H", 1.0, 0.3333, 0.2423], ["N", 0.6739, 0.0491, 0.6695], ["La", 0.1183, 0.1867, 0.6271], ["La", 0.3923, 0.1372, 0.8001], ["La", 0.9787, 0.463, 0.7502], ["O", 0.9556, 0.2067, 0.8515], ["La", 0.7638, 0.027, 0.8859], ["N", 0.8723, 0.5023, 0.843], ["La", 0.898, 0.213, 0.6936], ["O", 0.821, 0.2531, 0.8986], ["N", 0.9479, 0.6923, 0.7832], ["La", 0.4064, 0.5812, 0.7558], ["O", 0.402, 0.6008, 0.7036], ["N", 0.4643, 0.5912, 0.8035], ["O", 0.4508, 0.9516, 0.6032], ["La", 0.3383, 0.9364, 0.8655], ["O", 0.9723, 0.4835, 0.9608], ["O", 0.682, 0.8575, 0.6023], ["N", 0.5437, 0.5359, 0.6041], ["La", 0.2345, 0.9177, 0.6246], ["La", 0.2872, 0.8626, 0.751], ["O", 0.1042, 0.1752, 0.6813], ["N", 0.9983, 0.2121, 0.9711], ["N", 0.1297, 0.1527, 0.7955], ["O", 0.8301, 0.85, 0.8207], ["La", 0.3359, 0.3722, 0.6911], ["O", 0.092, 0.3796, 0.7228], ["La", 0.3811, 0.0914, 0.9384], ["La", 0.2064, 0.6333, 0.69], ["O", 0.8415, 0.036, 0.7291], ["O", 0.6012, 0.5674, 0.8971], ["O", 0.54, 0.3441, 0.6869], ["N", 0.2707, 0.1886, 0.9602], ["La", 0.2476, 0.3889, 0.9482], ["O", 0.9756, 0.6185, 0.9011], ["O", 0.3127, 0.3994, 0.6446], ["O", 0.4849, 0.8269, 0.7634], ["La", 0.8809, 0.743, 0.7414], ["La", 0.5074, 0.0931, 0.6918], ["O", 0.3323, 0.1088, 0.892], ["N", 0.2889, 0.8837, 0.8044], ["La", 0.4036, 0.6153, 0.6238], ["La", 0.7347, 0.2923, 0.8198], ["O", 0.187, 0.5679, 0.7782], ["La", 0.2585, 0.4077, 0.8205], ["La", 0.0895, 0.6368, 0.8131], ["O", 0.4877, 0.51, 0.962], ["N", 0.2965, 0.1593, 0.6067], ["La", 0.6093, 0.825, 0.6941], ["La", 0.9532, 0.9899, 0.9443], ["La", 0.7858, 0.7487, 0.6305], ["La", 0.6731, 0.0712, 0.7563], ["La", 0.6749, 0.5354, 0.939], ["La", 0.69, 0.6103, 0.803], ["La", 0.0746, 0.9538, 0.6862], ["La", 0.1066, 0.1737, 0.7478], ["La", 0.7921, 0.5032, 0.6857], ["O", 0.1744, 0.8556, 0.9598], ["La", 0.1383, 0.1185, 0.8723], ["N", 0.1121, 0.9032, 0.8539], ["La", 0.5733, 0.3528, 0.7447], ["N", 0.4646, 0.104, 0.756], ["O", 0.3491, 0.3424, 0.7391], ["O", 0.0207, 0.9493, 0.6388], ["La", 0.9961, 0.4369, 0.8763], ["O", 0.0981, 0.6844, 0.7217], ["O", 0.7325, 0.2404, 0.7198], ["O", 0.677, 0.2912, 0.604], ["N", 0.1741, 0.5056, 0.5903], ["O", 0.1045, 0.9703, 0.7352], ["O", 0.4155, 0.8668, 0.7072], ["La", 0.0611, 0.908, 0.8072], ["O", 0.871, 0.2708, 0.7822], ["O", 0.2353, 0.5884, 0.8458], ["O", 0.1896, 0.4685, 0.9088], ["N", 0.9368, 0.9579, 0.897], ["O", 0.5896, 0.7273, 0.654], ["O", 0.7858, 0.5428, 0.6399], ["O", 0.5099, 0.1633, 0.8425], ["O", 0.2936, 0.0119, 0.6674], ["O", 0.5317, 0.0199, 0.9609], ["O", 0.6392, 0.6141, 0.7566], ["La", 0.9011, 0.7348, 0.8742], ["O", 0.9061, 0.1815, 0.6017], ["La", 0.7889, 0.2524, 0.9434], ["La", 0.4654, 0.8092, 0.8101], ["N", 0.7795, 0.781, 0.9684], ["O", 0.849, 0.7465, 0.6896], ["O", 0.6049, 0.3602, 0.7935], ["N", 0.5083, 0.8668, 0.8915], ["La", 0.5244, 0.3494, 0.6268], ["La", 0.9848, 0.5192, 0.6249], ["La", 0.3908, 0.5917, 0.8817], ["O", 0.8038, 0.5122, 0.7321], ["O", 0.6584, 0.0317, 0.807], ["O", 0.9634, 0.4423, 0.6708], ["N", 0.3382, 0.3637, 0.8604], ["La", 0.536, 0.8329, 0.9411], ["O", 0.5912, 0.3088, 0.9218], ["La", 0.1527, 0.6705, 0.9337], ["O", 0.7637, 0.0241, 0.9327], ["La", 0.5264, 0.333, 0.8774], ["La", 0.6778, 0.0573, 0.6218], ["La", 0.8921, 0.0914, 0.8121], ["N", 0.0156, 0.7227, 0.5947], ["N", 0.3729, 0.8025, 0.9042], ["O", 0.1945, 0.6893, 0.6442], ["O", 0.3177, 0.6433, 0.9613]]}, "definitions": "The barrier for holes is the channel's valence edge less the insulator's, and that for electrons is the insulator's conduction edge less the channel's. By our own rule, the glass's valence edge passes over one filled level for every 20 anions, which in oxides usually puts it 0.2 to 0.7 eV under the highest, and with nitrogen can put it further. Its conduction edge passes over up to as many empty levels that are spread over fewer than ten atoms.", "run_times": ["r²SCAN and HSE06 on the channel's crystal (4 atoms): 11 s on 16 vCPUs (Intel Xeon).", "melt, quench and vibrations of the glass with PET-MAD, 6 runs (92 atoms): 809 to 1,671 s each on 4 vCPUs (AMD EPYC, Intel Xeon).", "r²SCAN relaxation of the glass in the DFT code, 6 runs (92 atoms): 412 to 1,314 s each on 16 vCPUs (AMD EPYC).", "levels of the glass in the DFT code, once with HSE06 and twice with dielectric-dependent PBE0, 6 runs (92 atoms): 327 to 481 s each on 16 vCPUs (AMD EPYC).", "melt and quench of the insulator on the channel with PET-MAD, 10 runs (275 atoms): 1,224 to 1,689 s each on 16 vCPUs (AMD EPYC).", "r²SCAN relaxation of the stack in the DFT code, 10 runs (365 atoms): 726 to 2,485 s each on 16 vCPUs (AMD EPYC, Intel Xeon)."]}